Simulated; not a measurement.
{"formula": "TaGa", "space_group": "Cmcm", "property": "relaxed structure and formation energy", "method": {"name": "r²SCAN", "program": "dft", "known_error": "On alloys and other crystals with few anions or none in our tests, it missed measured formation enthalpies by 0.05 eV per atom and volumes by 1.5% on average. Its competing phases and elements may have used any of our builds. Put on one zero, their energies agreed within 0.13 meV per atom in nine of ten, but about one magnetic run in fifty ended in another state."}, "notes": ["A learned potential took the relaxation's first steps, and DFT finished it. No distortion of lower symmetry was looked for, except any that an order of spins or orbitals brings, so the crystal may be unstable against one.", "The values with spin–orbit coupling rest on a further run, with no atom moved. All the others leave it out.", "The hull is built from a list of measured and predicted phases of these elements, in the same method. Most of those were relaxed by a learned potential and then loosely by DFT, which in a few left the potential's cell as it was.", "In our tests the cohesive energies of 22 transition metals missed by 0.4 eV per atom on average, and a compound carries its elements' errors in proportion.", "The states at the Fermi level are averaged over about 0.1 eV.", "The formation energy is relative to bcc Ta and α-Ga.", "Our list of phases has no other structure of this formula, so none was compared."], "structure": {"cell": {"a": 3.502, "b": 9.892, "c": 3.735}, "sites": [["Ta", "4c", 0, 0.1579, 0.25], ["Ga", "4c", 0, 0.4223, 0.25]], "relaxed_in": "r²SCAN", "before_relaxation": {"source": "a calculated one from the Alexandria database", "space_group": "Cmcm", "cell": {"a": 3.498, "b": 10.015, "c": 3.78}, "sites": [["Ta", "4c", 0, 0.1595, 0.25], ["Ga", "4c", 0, 0.4224, 0.25]]}}, "values": {"formation_energy_eV_per_atom": -0.271, "energy_above_hull_meV_per_atom": 52, "cohesive_energy_eV_per_atom": 5.67, "band_gap_eV": 0.0, "states_at_fermi_level_per_eV_per_atom": 0.21, "unenhanced_sommerfeld_coefficient_mJ_per_K2_per_mol_of_atoms": 0.5, "density_g_per_cm3": 12.87, "volume_Å3_per_atom": 16.17, "magnetic_order": "none", "formation_energy_with_spin_orbit_eV_per_atom": -0.28, "band_gap_with_spin_orbit_eV": 0.0, "states_at_fermi_level_with_spin_orbit_per_eV_per_atom": 0.2, "dimensions_of_bonding": 3, "is_polar": false, "nearest_neighbours_Å": {"Ga–Ga": 2.42, "Ta–Ga": 2.61}, "neighbours": {"Ta": "7 Ga (1 at 2.61, 4 at 2.68 and 2 at 2.92 Å) and 6 Ta (4 at 3.14 and 2 at 3.50 Å)", "Ga": "2 Ga at 2.42 Å and 7 Ta (1 at 2.61, 4 at 2.68 and 2 at 2.92 Å)"}, "lowest_mixture_of_other_formulas": [{"formula": "Ta3Ga2", "space_group": "P4/mbm", "share_of_atoms": 0.69, "formation_energy_eV_per_atom": -0.364, "structure_is_from": "the Materials Project"}, {"formula": "Ta5Ga13", "space_group": "Cmmm", "share_of_atoms": 0.31, "formation_energy_eV_per_atom": -0.232, "structure_is_by_analogy": true}], "energy_above_that_mixture_meV_per_atom": 52}, "notes_on_the_results": {"notes": ["The relaxed crystal is itself among the listed phases, one from Alexandria.", "No lower state came from starting with parallel spins.", "Its electrons could fill whole bands, but these overlap the next by at least 0.80 eV."]}, "run_times": {"relaxation_and_ground_state": ["The learned potential PET-MAD, first guess at the structure, which DFT may not use (4 atoms): 11 s on 4 vCPUs (Intel Xeon).", "r²SCAN single point, 4 runs (4 atoms): from 4 s (480 k-points, light settings) to 8 s (480 k-points, spin-polarised, light settings) on 4 vCPUs (Intel Xeon), summing to 27 s.", "r²SCAN relaxation, 2 runs (4 atoms, 6 steps): 10 s (576 k-points) and 80 s (3,234 k-points) on 4 vCPUs.", "r²SCAN single point with band energies, 4 runs (4 atoms, 672 k-points): from 9 s (bands at 532 k-points) to 29 s (bands at 1,723 k-points) on 4 vCPUs, summing to 69 s.", "r²SCAN single point with density of states (4 atoms, 2,304 k-points): 28 s on 4 vCPUs (Intel Xeon Platinum 8175M).", "r²SCAN+SOC single point with density of states (4 atoms, 2,304 k-points): 36 s on 4 vCPUs (Intel Xeon 6975P-C).", "Together these used 17 vCPU-minutes."]}}